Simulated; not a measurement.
{"formula": "Ca4Au3Sn", "space_group": "R-3m", "property": "plasma frequency and Fermi velocity", "method": {"name": "r²SCAN", "program": "The DFT code and BoltzTraP2 26.3.1", "known_error": "In our tests on 28 metals, its plasma frequencies missed the measured ones by 13% in the median and were mostly too high, most of all in the magnets Fe and FeSn, at 1.7 and 2.6 times the measured."}, "notes": ["BoltzTraP2 interpolated the bands from 826 irreducible k-points. The sums over the Fermi surface are at 300 K, without spin–orbit coupling. The plasma frequency is Drude's, unscreened. All electrons are taken to have one mean free path λ, which isn't calculated. Correlations that make electrons heavier are left out."], "values": {"plasma_frequency_eV": 4.48, "rms_fermi_velocity_1e5_m_per_s": 7.41, "resistivity_times_mean_free_path_1e-16_ohm_m2": 19.9, "lowest_plasma_frequency_eV": 4.44, "highest_plasma_frequency_eV": 4.57, "resistivity_times_mean_free_path_along_best_axis_1e-16_ohm_m2": 19.5, "resistivity_times_mean_free_path_along_worst_axis_1e-16_ohm_m2": 20.9}, "structure": {"cell": {"a": 5.164, "c": 25.6}, "sites": [["Ca", "6c", 0, 0, 0.1212], ["Ca", "6c", 0, 0, 0.3722], ["Au", "3a", 0, 0, 0], ["Au", "6c", 0, 0, 0.25], ["Sn", "3b", 0, 0, 0.5]], "relaxed_in": "r²SCAN", "starting_structure": "a calculated one from the Alexandria database"}, "ground_state": {"method": "r²SCAN", "program": "dft", "energy_above_hull_meV_per_atom": 22, "magnetic_order": "none"}, "notes_on_the_results": {"notes": ["The plasma frequency is 4.44 eV in the ab plane and 4.57 along c, with a root mean square of 4.48. On their own k-mesh, these sums have 0.34 states per eV and atom at the Fermi level.", "The resistivity times λ is 19.5 × 10⁻¹⁶ Ω m² in the ab plane and 20.9 along c, with a harmonic mean of 19.9."]}, "run_times": {"this_property": ["r²SCAN single point with band energies (8 atoms, 256 k-points, bands at 48 k-points): 16 s on 4 vCPUs (AMD EPYC).", "r²SCAN single point with band energies, 6 runs (8 atoms, 256 k-points): from 10 s (bands at 290 k-points) to 20 s (bands at 826 k-points) on 16 vCPUs (AMD EPYC), summing to 97 s.", "BoltzTraP2, band interpolation and Boltzmann transport, 4 runs (8 atoms, 4 bands): from 7 s (48 irreducible k-points) to 10 s (826 irreducible k-points) on 4 vCPUs (Intel Xeon), summing to 33 s.", "Together these used 29 vCPU-minutes."]}}